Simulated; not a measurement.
{"formula": "Y2GaBi", "space_group": "Cmcm", "property": "orbital make-up of the electronic states", "method": {"name": "r²SCAN+rVV10, with Löwdin's projections of the states", "program": "our DFT code", "known_error": "In our tests on 61 crystals, our DFT code and VASP agreed within 0.05 eV on a centre and 1 point on a share nine times in ten, but another choice of orbitals often changes a share by 10 to 60% of itself, and typically moves a centre by 0.1 eV, or by 0.3 for an early metal's d and 0.7 for a metal's p."}, "notes": ["Our DFT code projects the states on free atoms' orbitals, made orthogonal by Löwdin's method, and our own script averages over energy, so counts and shares are approximate.", "A shell's centre is the mean energy of the middle 80% of its filled states, over all its element's atoms, and its marks are the means around their 10% and 90% points. Its count includes its share of the bonds, so a formally empty shell has one too.", "Energies are from the Fermi level, and states are counted down to −17 eV. A shell may have gaps between its marks, so its centre is a mean and needn't be a level. Weight in a distant band can pull a mark far out, and the centre too.", "Densities of states are of both spins, and are converged to about 5%, except beside narrow peaks and in dips. Those at the Fermi level are averaged over about 0.1 eV, so beside a steep edge they take in its tail.", "The rest of the states lies in shells that aren't named, such as most elements' outer s, or in no orbital, as between the atoms. Most metals' empty p shells aren't projected on, so their neighbours' counts and shares take in part of that weight.", "The d shell of Y is wide enough to take in part of the neighbours' states, so its weight in the filled states and at the Fermi level can be too high.", "These states are calculated without spin–orbit coupling, which would split Bi 6p."], "structure": {"cell": {"a": 4.437, "b": 23.373, "c": 4.257}, "sites": [["Y", "4c", 0, 0.0587, 0.25], ["Y", "4c", 0, 0.3252, 0.25], ["Ga", "4c", 0, 0.4644, 0.25], ["Bi", "4c", 0, 0.1893, 0.25]], "relaxed_in": "r²SCAN+rVV10", "starting_structure": "a calculated one from the Alexandria database"}, "values": {"filled_shells": {"Y 4d": {"electrons_per_atom": 1.9, "centre_eV": null, "lower_mark_eV": null, "upper_mark_eV": -0.5}, "Ga 4s": {"electrons_per_atom": 1.1, "centre_eV": -6.17, "lower_mark_eV": -8.0, "upper_mark_eV": -3.3}, "Ga 4p": {"electrons_per_atom": 2.5, "centre_eV": -1.85, "lower_mark_eV": null, "upper_mark_eV": -0.7}, "Bi 6s": {"electrons_per_atom": 1.6, "centre_eV": -10.98, "lower_mark_eV": -11.4, "upper_mark_eV": -10.2}, "Bi 6p": {"electrons_per_atom": 3.8, "centre_eV": -2.43, "lower_mark_eV": -3.8, "upper_mark_eV": -1.2}}, "states_at_the_fermi_level_per_eV_per_atom": 0.35, "mean_states_per_eV_per_atom_in_ranges_from_the_fermi_level": {"−1.5 to 0 eV": 0.62, "−0.3 to 0 eV": 0.27, "0 to 0.3 eV": 0.52, "0 to 1.5 eV": 0.51}, "shares_at_the_fermi_level_percent": {"Y 4d": 77, "Ga 4p": 12, "Bi 6p": 7, "the rest": 4}, "states_at_the_fermi_level_per_eV_per_atom_of_its_element": {"Y 4d": 0.53, "Ga 4s": 0.004, "Ga 4p": 0.17, "Bi 6s": 0.001, "Bi 6p": 0.091}}, "ground_state": {"method": "r²SCAN+rVV10", "program": "our DFT code", "energy_above_hull_meV_per_atom": 62, "magnetic_order": "none"}, "notes_on_the_results": {"notes": ["Part of Y 4d lies far down, among the s bands, which pull its lower mark down to −6.8 eV, and can pull its centre too, which comes out at −2.07 eV, so neither is given as a value.", "Part of Ga 4p lies far down, among the s bands, which pull its lower mark down to −5.4 eV, so that isn't given as a value.", "Within 1.5 eV of the Fermi level the density of states, per eV and atom and averaged over about 0.1 eV, is highest (1.05) at −1.45 eV. It stays above half of that from −2.63 to −0.68 eV, which reaches beyond those 1.5 eV. Within 1.5 eV of the Fermi level it is lowest (0.24) at −0.30 eV."]}, "run_times": {"this_property": ["Our DFT code, r²SCAN+rVV10 single point with density of states (8 atoms, 8×8×8 k-mesh, 3,600-point k-mesh for the density of states): 48 s on 16 vCPUs (AMD EPYC)."]}}